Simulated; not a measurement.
{"formula": "CuAu4Si", "space_group": "P-1", "property": "electric field gradients and quadrupole couplings", "method": {"name": "r²SCAN", "program": "dft", "known_error": "These runs use's own PAW data, which differ from the ground state's."}, "notes": ["The gradients are for atoms at rest. Vzz is the tensor's principal value of largest size. A coupling is the size of eQVzz/h, for the isotope's tabulated quadrupole moment Q (Stone, IAEA, INDC(NDS)-0833, 2021). A site's number counts its element's sites in the structure's order.", "Spin–orbit coupling is left out, which can move the gradients at and beside Au. In our tests it moved some heavy elements' by next to nothing, and Bi's in Bi₂Se₃ by over half."], "caution": "Some of these results are doubtful; see the notes after them.", "values": {"sites": {"Cu": {"Vzz_1e21_V_per_m2": 1.06, "asymmetry": 0.91, "isotope": "63Cu", "quadrupole_coupling_size_MHz": 5.65, "highest_NQR_line_MHz": 3.19}, "Au1": {"Vzz_1e21_V_per_m2": -11.2, "asymmetry": 0.24, "Vzz_axis": "at 33° to its shortest bond (to Si)", "isotope": "197Au", "quadrupole_coupling_size_MHz": 148, "highest_NQR_line_MHz": 74.5}, "Au2": {"Vzz_1e21_V_per_m2": -3.84, "asymmetry": 0.82, "Vzz_axis": "at 52° to its shortest bond (to Si)", "isotope": "197Au", "quadrupole_coupling_size_MHz": 50.8, "highest_NQR_line_MHz": 28.1}, "Au3": {"Vzz_1e21_V_per_m2": 7.8, "asymmetry": 0.75, "Vzz_axis": "at 85° to its shortest bond (to Si)", "isotope": "197Au", "quadrupole_coupling_size_MHz": 103, "highest_NQR_line_MHz": 56.2}, "Au4": {"Vzz_1e21_V_per_m2": 11.1, "asymmetry": 0.49, "Vzz_axis": "at 88° to its shortest bond (to Si)", "isotope": "197Au", "quadrupole_coupling_size_MHz": 147, "highest_NQR_line_MHz": 76.2}, "Si": {"Vzz_1e21_V_per_m2": 1.59, "asymmetry": 0.97}}}, "structure": {"cell": {"a": 4.612, "b": 4.917, "c": 9.54, "alpha": 107.23, "beta": 101.92, "gamma": 91.14}, "sites": [["Cu", "2i", 0.1671, 0.2697, 0.3448], ["Au", "2i", 0.1192, 0.7207, 0.185], ["Au", "2i", 0.2539, 0.8255, 0.5058], ["Au", "2i", 0.332, 0.4502, 0.6802], ["Au", "2i", 0.2786, 0.1746, 0.0538], ["Si", "2i", 0.347, 1.0289, 0.7856]], "relaxed_in": "r²SCAN", "starting_structure": "a calculated one from the Alexandria database"}, "ground_state": {"method": "r²SCAN", "program": "dft", "energy_above_hull_meV_per_atom": 36, "magnetic_order": "none"}, "notes_on_the_results": {"notes": ["By Löwdin's projections in the DFT code, Au1's d orbitals hold 9.67 electrons, and dxy + dx²−y² − (dxz + dyz)/2 − dz² is +0.05, with z along the axis of Vzz; Au3's d orbitals hold 9.69 electrons, and dxy + dx²−y² − (dxz + dyz)/2 − dz² is −0.06, with z along the axis of Vzz; Au4's d orbitals hold 9.69 electrons, and dxy + dx²−y² − (dxz + dyz)/2 − dz² is −0.10, with z along the axis of Vzz. These counts move charge from anions to cations, so they compare only between sites with like neighbours, and to about 0.03 electron. A positive imbalance makes Vzz more positive, but uneven p orbitals, which aren't counted, often outweigh it.", "The gradient at Au1, Au2, Au3 and Au4 is less sure than the known error says. Those of linear gold(I) were 11 to 38% too small, and those of square-planar gold(III) up to 1.9 mm/s off, most of all where the measured one is near zero.", "At Cu and Si, a coarser mesh of k-points may change the gradient by up to a quarter, or by 0.04 × 10²¹ V/m² where it is small.", "Where the asymmetry is near 1, Vzz's sign and axis say little.", "The remaining notes are on the crystal's structure and ground state.", "The crystal's relaxation moved far from the starting structure."]}, "run_times": {"this_property": ["r²SCAN single point with electric field gradients (12 atoms, 1,056 k-points): 98 s on 16 vCPUs (Intel Xeon).", "r²SCAN single point with electric field gradients on a coarser k-mesh as a check (12 atoms, 528 k-points): 34 s on 16 vCPUs (Intel Xeon).", "r²SCAN single point (12 atoms, 528 k-points): 36 s on 16 vCPUs (AMD EPYC).", "Together these used 45 vCPU-minutes."]}}